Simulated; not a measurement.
{"formula": "BaCu4S3", "space_group": "Cmcm", "property": "dielectric response", "method": {"name": "r²SCAN perturbation theory, at 0 K", "program": "dft", "known_error": "In our tests against measurements, in r²SCAN, electronic permittivities over 5, in transition metals' compounds, were typically 16% too high (12 crystals), and static ones from 20 to 40 were 16% off (20, mostly measured at room temperature)."}, "notes": ["Our six compounds of Cu had electronic permittivities 15 to 38% too high.", "The indices and the reflectance, at normal incidence, hold well below the gap and above the vibrations, and the polarisability is by Clausius and Mossotti's relation. A single permittivity is a mean over directions, and the single index and the reflectance follow from the mean electronic permittivity. The principal indices are listed lowest first, and the birefringence is their spread.", "Tensors have x along a and y in the plane of a and b, and a Born tensor is that of the atom at its site's listed position, with a row for each direction of the field. An element's sites are numbered in the structure's order.", "The listed frequencies are harmonic, at Γ and transverse, with each degenerate set given once, and a negative one is imaginary. Stability away from Γ wasn't calculated.", "The remaining notes are on the crystal's structure and ground state.", "r²SCAN puts Cu's and Ag's filled d levels too high, so such a compound's gap is typically 0.6 to 1.1 eV too narrow, and can close."], "caution": "Some of these results are doubtful; see the notes after them.", "values": {"static_permittivity": 21.5, "electronic_permittivity": 9.19, "ionic_permittivity": 12.3, "refractive_index": 3.03, "principal_refractive_indices": [2.755, 3.118, 3.204], "birefringence": 0.449, "reflectance_below_the_gap": 0.254, "electronic_polarisability_Å3_per_formula_unit": 25.1, "static_permittivity_tensor": [[20.9, 0, 0], [0, 14.4, 0], [0, 0, 29.1]], "electronic_permittivity_tensor": [[9.72, 0, 0], [0, 7.59, 0], [0, 0, 10.3]], "born_charges_e": [{"site": "Ba", "mean": 3.2, "tensor": [[2.49, 0, 0], [0, 3.62, 0], [0, 0, 3.49]]}, {"site": "Cu1", "mean": 0.77, "tensor": [[0.98, 0, 0], [0, 0.24, -0.04], [0, -0.12, 1.1]]}, {"site": "Cu2", "mean": 0.92, "tensor": [[1.2, 0, 0], [0, 0.69, 0.01], [0, 0.08, 0.86]]}, {"site": "S1", "mean": -2.22, "tensor": [[-2.87, 0, 0], [0, -1.47, 0], [0, 0, -2.32]]}, {"site": "S2", "mean": -2.18, "tensor": [[-1.99, 0, 0], [0, -2.0, 0.39], [0, 0.76, -2.55]]}], "infrared_active_frequencies_cm-1": [36, 64, 65, 74, 78, 97, 101, 107, 126, 135, 149, 178, 181, 230, 266, 277, 291, 310], "permittivity_that_each_adds": [2.17, 0.23, 0.05, 0.38, 0.13, 1.37, 0.12, 1.87, 3.18, 0.14, 0.1, 1.75, 0.2, 0.01, 0.04, 0.32, 0.02, 0.19], "other_optical_frequencies_cm-1": [-19, 16, 35, 67, 68, 73, 78, 82, 85, 94, 95, 99, 104, 115, 125, 139, 141, 167, 183, 195, 224, 275, 305, 305, 306, 307, 307], "highest_polar_longitudinal_frequency_cm-1": 321}, "structure": {"cell": {"a": 3.93, "b": 14.476, "c": 10.099}, "sites": [["Ba", "4c", 0, 0.2544, 0.25], ["Cu", "8f", 0, 0.092, 0.5218], ["Cu", "8f", 0, 0.5026, 0.1267], ["S", "4c", 0, 0.9422, 0.25], ["S", "8f", 0, 0.3504, 0.5513]], "relaxed_in": "r²SCAN", "starting_structure": "a measured one from the Crystallography Open Database"}, "ground_state": {"method": "r²SCAN", "program": "dft", "energy_above_hull_meV_per_atom": 9, "magnetic_order": "none"}, "notes_on_the_results": {"notes": ["The k-mesh may be coarse for the vibrations. It wasn't refined further, since a small error in their forces would change the static permittivity by under 4%.", "The least direct gap is only 0.46 eV in r²SCAN, whose gaps are usually too narrow, so the electronic permittivity and the figures that grow with it may be too large. In our tests r²SCAN's ε∞ was 7% above measurement in GaAs, but 29% in Cu₂O, whose band edge has d states.", "Of the 12.3 that the ions add to the mean permittivity, 3.18 comes from the vibration at 126 cm⁻¹ (kinetic energy 86% S), 2.17 from that at 36 cm⁻¹ (76% Cu and 15% Ba) and 1.87 from that at 107 cm⁻¹ (42% Cu, 41% Ba and 17% S).", "The lowest optical vibration's kinetic energy is 94% Cu, and the highest one's 71% S and 28% Cu.", "The lowest frequency is too near zero to tell whether the crystal would distort, since for such a vibration a real one under 20 cm⁻¹ can't be told from an imaginary one.", "By site, the lowest vibration's kinetic energy is 77% Cu2 and 16% Cu1.", "With so narrow a gap the electronic permittivity can be far off.", "The structure's symmetry forbids piezoelectricity."]}, "run_times": {"this_property": ["r²SCAN DFPT Γ-point phonons, permittivity and Born charges with their ground state (16 atoms, 144 k-points, further k-points of its own for the field's response): 3.9 min on 16 vCPUs (AMD EPYC)."]}}